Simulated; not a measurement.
{"formula": "BiHgSbS4", "space_group": "C2/m", "property": "effective masses", "method": {"name": "r²SCAN+rVV10 without spin–orbit coupling or phonons, as the bare bands' conductivity masses, averaged over each edge's carriers at 300 K", "program": "The DFT code and BoltzTraP2 26.3.1", "known_error": "Without spin–orbit coupling, masses in compounds of Tl, Pb, Bi, Po or At can be far off, and in our tests on two lead chalcogenides were about four times the measured ones or more."}, "notes": ["The layers lie in the ab plane.", "A carrier's mass is the harmonic mean over directions.", "The distance to the next band is the least at one k-point, among the states within 0.1 eV of the edge.", "Spin–orbit coupling on its heavy atoms can change the masses markedly.", "Coordinates of k are in the reciprocal axes of the conventional cell.", "The remaining notes are on the crystal's structure and ground state.", "Without spin–orbit coupling, the gap in r²SCAN+rVV10 of a compound of Pb, Bi or Po can be far wider than the real one, as it is in PbTe and Bi₂Te₃.", "With spin–orbit coupling a gap in r²SCAN+rVV10 is usually too narrow, so it needn't be nearer the real one than the gap without."], "values": {"electron_mass_mₑ": 0.33, "electron_masses_by_direction_mₑ": {"at 8° from [101]": 0.25, "along b": 0.27, "at 7° from [10−1]": 0.75}, "electron_mass_within_layers_mₑ": 0.37, "electron_density_of_states_mass_mₑ": 0.35, "effective_density_of_conduction_states_at_300_K_per_cm3": 5.2e+18, "conduction_bottom_at": "zone-boundary point k = (1, 0, 0)", "distance_to_the_next_conduction_band_eV": 0.42, "hole_mass_mₑ": 0.57, "hole_masses_by_direction_mₑ": {"along a": 0.37, "along b": 0.45, "normal to the ab plane": 2.7}, "hole_mass_within_layers_mₑ": 0.41, "hole_density_of_states_mass_mₑ": 0.68, "effective_density_of_valence_states_at_300_K_per_cm3": 1.4e+19, "valence_top_at": "zone-boundary point k = (1, 0, 0)", "distance_to_the_next_valence_band_eV": 0.11}, "structure": {"cell": {"a": 14.295, "b": 4.007, "c": 14.074, "beta": 118.98}, "sites": [["Bi", "4i", 0.2254, 0, 0.368], ["Hg", "2a", 0, 0, 0], ["Hg", "2c", 0, 0, 0.5], ["Sb", "4i", 0.3487, 0, 0.1325], ["S", "4i", 0.006, 0, 0.8349], ["S", "4i", 0.1564, 0, 0.6714], ["S", "4i", 0.306, 0, 0.9386], ["S", "4i", 0.3742, 0, 0.572]], "relaxed_in": "r²SCAN+rVV10", "starting_structure": "a calculated one, made by putting other elements into a structure from the Materials Project or the Crystallography Open Database and relaxing it with the learned potential PET-OMat"}, "ground_state": {"method": "r²SCAN+rVV10", "program": "dft", "energy_above_hull_meV_per_atom": 5, "magnetic_order": "none"}, "run_times": {"this_property": ["r²SCAN+rVV10 single point with band energies, 6 runs (14 atoms, 36 k-points): from 7 s (bands at 53 k-points) to 15 s (bands at 320 k-points) on 16 vCPUs (AMD EPYC), summing to 76 s.", "BoltzTraP2, band interpolation and Boltzmann transport (14 atoms, 4 bands, 698 irreducible k-points): 29 s on 4 vCPUs (AMD EPYC).", "Together these used 22 vCPU-minutes."]}}